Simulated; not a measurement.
{"formula": "CsBa2(N3)5", "space_group": "Pnma", "property": "Bader charges", "method": {"name": "r²SCAN, with Bader's analysis of the density", "program": "our DFT code", "known_error": "In our tests on over 100 crystals, our DFT code's and VASP's mean charges of an element differed by 0.01 e in the median, and by about 0.3 e at most, in perchlorates, where our DFT code's match a calculation with all the electrons."}, "notes": ["Sites are numbered by element in the order of the structure's list, and are given only where an element's atoms differ by 0.05 e or more.", "A Bader charge is not an oxidation state: in a salt it's usually smaller, and in an alloy it also counts how the atoms share the space.", "Our own script averages the atoms' charges, and gives any maximum of the density on a bond between two like atoms of a non-metal or metalloid to those atoms.", "The remaining notes are on the crystal's structure and ground state.", "r²SCAN makes azides too stable beside N₂. So an azide can seem stable though the real one would release energy by giving off N₂.", "The gap in r²SCAN is typically 20 to 30% too narrow, by our tests."], "values": {"mean_charges_e": {"Cs": 0.9, "Ba": 1.66, "N": -0.28}, "charges_of_unlike_sites_e": {"N1": -0.31, "N2": -0.23, "N3": -0.24, "N4": -0.29, "N5": -0.24, "N6": -0.35, "N7": -0.24, "N8": -0.26, "N9": -0.31, "N10": -0.3}, "mean_basin_volumes_Å3": {"Cs": 35.9, "Ba": 24.8, "N": 14.9}}, "structure": {"cell": {"a": 12.886, "b": 10.988, "c": 8.915}, "sites": [["Cs", "4c", 0.0163, 0.25, 0.1105], ["Ba", "8d", 0.1779, 0.0109, 0.5536], ["N", "4c", 0.0838, 0.25, 0.5306], ["N", "4c", 0.2097, 0.25, 0.8406], ["N", "4c", 0.2489, 0.25, 0.2876], ["N", "4c", 0.4083, 0.25, 0.0404], ["N", "4c", 0.4958, 0.25, 0.0039], ["N", "8d", 0.0233, 0.5042, 0.3182], ["N", "8d", 0.0641, 0.5375, 0.2072], ["N", "8d", 0.1055, 0.5672, 0.0965], ["N", "8d", 0.2088, 0.1431, 0.8413], ["N", "8d", 0.2517, 0.6433, 0.7876]], "relaxed_in": "r²SCAN", "starting_structure": "a measured one from the Crystallography Open Database"}, "ground_state": {"method": "r²SCAN", "program": "our DFT code", "energy_above_hull_meV_per_atom": 43, "magnetic_order": "none"}, "run_times": {"this_property": ["Our DFT code, r²SCAN single point with Bader charges (72 atoms, 36 k-points): 23 s on 16 vCPUs (AMD EPYC)."]}}